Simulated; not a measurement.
{"formula": "Zn2Si2As3P", "space_group": "C2", "property": "point defect", "of": {"defect": "As on P's site"}, "method": {"name": "HSE06 supercell at one k-point, with the atoms held where r²SCAN left them after a search in PBEsol, and corrected for its size", "program": "VASP 6.6.1, with our DFT code for the band gap and the permittivities, and pydefect 0.10.1 for the correction", "known_error": "This sort of defect wasn't checked systematically, but donors' levels deeper than 0.1 eV were 0.3 eV from measured ones on average, and anion vacancies' 0.5 eV."}, "notes": ["Charges from +2 to −2 were calculated, in a supercell of 48 atoms whose images lie 10.3 Å apart. There, at one mean-value k-point, away from Γ, VASP relaxed 13 defect structures with PBEsol, and then, with r²SCAN, the best at each charge that the defect held. A relaxation stops, often at its first step in the second functional, once it is predicted to gain under 4 meV more in the first or 8 meV in the second, and that gain is counted. One that runs out of steps may have up to 50 meV left. The size correction (after Kumagai and Oba) uses a static permittivity of 12.2 to 12.3 by axis.", "VASP then ran HSE06 on one of the defect's structures and on the perfect cell, with the atoms held. Those are the states that were stable in r²SCAN or might become so, and the hybrid hasn't tested any other charge. The valence-band top is the perfect cell's highest level, moved by r²SCAN's step from its k-point to the true top, and the gap of 1.8 eV is HSE06's by our DFT code.", "An electron that might trap itself beside it wasn't sought. Only the nearest neighbours are listed, so longer bonds may be left out.", "The remaining notes are on the crystal's structure and ground state.", "The gap in r²SCAN is typically 20 to 30% too narrow, by our tests."], "values": {"host_band_gap_eV": 1.79, "stable_charges": [0], "transition_levels": []}, "structure": {"cell": {"a": 12.112, "b": 5.557, "c": 5.537, "beta": 116.85}, "sites": [["Zn", "4c", 0.1212, 0, 0.8621], ["Si", "4c", 0.1232, 0.514, 0.3786], ["As", "2a", 0, 0.2726, 0], ["As", "4c", 0.2499, 0.7599, 0.2611], ["P", "2b", 0, 0.74, 0.5]], "relaxed_in": "r²SCAN", "starting_structure": "a calculated one from the Materials Project"}, "ground_state": {"method": "r²SCAN", "program": "our DFT code", "energy_above_hull_meV_per_atom": 4, "magnetic_order": "none"}, "notes_on_the_results": {"notes": ["The defect is neutral at every Fermi level, with no level found in the gap. No positive state was found to be stable in the gap. No negative state was found to be stable in the gap.", "Counting from the valence-band top, the study from r²SCAN's energies, in the same gap, has no level in the gap.", "At a charge of 0, it has 2 Si at 2.35 Å and 2 Zn at 2.44 Å, where P had 2 Si at 2.27 Å and 2 Zn at 2.37 Å."]}, "run_times": {"this_property": ["Our DFT code, r²SCAN single point (8 atoms, 60 k-points): 9 s on 4 vCPUs (AMD EPYC).", "Our DFT code, HSE06 single point with band energies (8 atoms, 5×5×5 k-mesh, bands at 3 k-points): 1.8 min on 16 vCPUs (AMD EPYC).", "Our DFT code, r²SCAN single point with band energies (8 atoms, 135 k-points, bands at 4 k-points): 13 s on 4 vCPUs (AMD EPYC).", "Our DFT code, r²SCAN DFPT Γ-point phonons, permittivity and Born charges with their ground state (8 atoms, 128 k-points, 9×9×9 k-mesh for the density and further k-points of its own for the field's response): 88 s on 16 vCPUs (AMD EPYC).", "pydefect, finite-size charge corrections, 12 runs: 1 to 4 s each on 4 vCPUs (Intel Xeon), summing to 30 s.", "Its runs, timed or not, include those on the perfect crystal, and the semilocal search for the defect's structures."]}}